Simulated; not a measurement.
{"formula": "La2Y3Ga4", "space_group": "P2_1/c", "property": "relaxed structure and formation energy", "method": {"name": "r²SCAN", "program": "dft", "known_error": "On alloys and other crystals with few anions or none in our tests, it missed measured formation enthalpies by 0.05 eV per atom and volumes by 1.5% on average. Its competing phases and elements may have used any of our builds. Put on one zero, their energies agreed within 0.13 meV per atom in nine of ten, but about one magnetic run in fifty ended in another state."}, "notes": ["A learned potential took the relaxation's first steps, and DFT finished it. No distortion of lower symmetry was looked for, except any that an order of spins or orbitals brings, so the crystal may be unstable against one.", "The hull is built from a list of measured and predicted phases of these elements, in the same method. Most of those were relaxed by a learned potential and then loosely by DFT, which in a few left the potential's cell as it was.", "In our tests the cohesive energies of 22 transition metals missed by 0.4 eV per atom on average, and a compound carries its elements' errors in proportion.", "The states at the Fermi level are averaged over about 0.1 eV.", "A label such as Y1 counts that element's sites, in the structure's order.", "The formation energy is relative to double hcp La, hcp Y (ferromagnetic in r²SCAN, unlike the real metal; the moments lower that metal by about 40 meV per Y atom) and α-Ga.", "Our list of phases has no other structure of this formula, so none was compared."], "structure": {"cell": {"a": 8.078, "b": 8.063, "c": 7.732, "beta": 106.88}, "sites": [["La", "4e", 0.3053, 0.1793, 0.4209], ["Y", "2a", 0, 0, 0], ["Y", "4e", 0.2563, 0.6763, 0.2499], ["Ga", "4e", 0.0021, 0.1153, 0.6212], ["Ga", "4e", 0.4207, 0.5314, 0.6268]], "relaxed_in": "r²SCAN", "before_relaxation": {"source": "a calculated one from the Alexandria database", "space_group": "P2_1/c", "cell": {"a": 8.081, "b": 8.085, "c": 7.73, "beta": 106.87}, "sites": [["La", "4e", 0.3076, 0.1794, 0.4236], ["Y", "2a", 0, 0, 0], ["Y", "4e", 0.2572, 0.6756, 0.2491], ["Ga", "4e", 0.0038, 0.117, 0.6226], ["Ga", "4e", 0.4198, 0.5316, 0.6283]]}}, "values": {"formation_energy_eV_per_atom": -0.686, "energy_above_hull_meV_per_atom": 0, "cohesive_energy_eV_per_atom": 4.19, "band_gap_eV": 0.0, "states_at_fermi_level_per_eV_per_atom": 0.68, "unenhanced_sommerfeld_coefficient_mJ_per_K2_per_mol_of_atoms": 1.61, "density_g_per_cm3": 5.67, "volume_Å3_per_atom": 26.77, "magnetic_order": "none", "dimensions_of_bonding": 3, "is_polar": false, "nearest_neighbours_Å": {"Ga–Ga": 2.63, "Y–Ga": 2.99, "La–Ga": 3.19}, "neighbours": {"La": "7 Ga at 3.19 to 3.75 Å, 4 Y at 3.74 to 3.93 Å and 2 La at 4.03 Å", "Y1": "6 Ga (2 at 3.08, 2 at 3.24 and 2 at 3.26 Å), 4 Y (2 at 3.52 and 2 at 3.54 Å) and 4 La (2 at 3.74 and 2 at 3.76 Å)", "Y2": "6 Ga at 2.99 to 3.09 Å, 2 Y at 3.52 and 3.54 Å and 2 La at 3.89 and 3.93 Å", "Ga1": "1 Ga at 2.63 Å, 5 Y at 3.06 to 3.24 Å and 3 La (1 at 3.29, 1 at 3.30 and 1 at 3.38 Å)", "Ga2": "1 Ga at 2.68 Å, 4 Y at 2.99 to 3.26 Å and 4 La (3 at 3.19 to 3.31 and 1 at 3.75 Å)"}, "lowest_mixture_of_other_formulas": [{"formula": "YGa", "space_group": "Cmcm", "share_of_atoms": 0.533, "formation_energy_eV_per_atom": -0.764, "structure_is_from": "the Materials Project"}, {"formula": "La5Ga3", "space_group": "P4/ncc", "share_of_atoms": 0.356, "formation_energy_eV_per_atom": -0.557, "structure_is_from": "the Materials Project"}, {"formula": "Y3Ga2", "space_group": "I4/mcm", "share_of_atoms": 0.111, "formation_energy_eV_per_atom": -0.653, "structure_is_from": "the Materials Project"}], "energy_above_that_mixture_meV_per_atom": -8}, "notes_on_the_results": {"notes": ["The relaxed crystal is itself among the listed phases, one from Alexandria.", "No lower state came from starting with parallel spins."]}, "run_times": {"relaxation_and_ground_state": ["The learned potential PET-MAD, first guess at the structure, which DFT may not use (18 atoms): 13 s on 4 vCPUs (AMD EPYC).", "r²SCAN single point (18 atoms, 3×3×3 k-mesh, spin-polarised): 60 s on 4 vCPUs (AMD EPYC).", "r²SCAN single point, 4 runs (18 atoms): from 12 s (90 k-points, light settings) to 26 s (90 k-points, spin-polarised, light settings) on 16 vCPUs (AMD EPYC), summing to 78 s.", "r²SCAN relaxation (18 atoms, 90 k-points, 5 steps): 24 s on 16 vCPUs (AMD EPYC).", "r²SCAN single point with band energies (18 atoms, 90 k-points, bands at 162 k-points): 48 s on 16 vCPUs (AMD EPYC).", "Together these used 45 vCPU-minutes."]}}